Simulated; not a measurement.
{"formula": "KTlZnF6", "space_group": "P-31c", "property": "effective masses", "method": {"name": "r²SCAN without spin–orbit coupling or phonons, as the bare bands' conductivity masses, averaged over each edge's carriers at 300 K", "program": "The DFT code and BoltzTraP2 26.3.1", "known_error": "We have no test on bands as narrow as its holes', whose masses depend strongly on the functional, and whose real carriers often hop as small polarons, while in our tests the electrons' masses of 12 semiconductors were 8% off HSE06's."}, "notes": ["A carrier's mass is the harmonic mean over directions.", "The distance to the next band is the least at one k-point, among the states within 0.1 eV of the edge.", "Values are capped at 50 mₑ. A heavier mass is only rough, and the interpolation's noise can make it far too light.", "Coordinates of k are in the reciprocal axes of the conventional cell.", "The remaining notes are on the crystal's structure and ground state.", "The gap of a halide in r²SCAN is typically 25 to 35% too narrow, by our tests."], "structure": {"cell": {"a": 5.63, "c": 11.125}, "sites": [["K", "2b", 0, 0, 0], ["Tl", "2c", "1/3", "2/3", 0.25], ["Zn", "2d", "2/3", "1/3", 0.25], ["F", "12i", 0.0187, 0.3818, 0.6483]], "relaxed_in": "r²SCAN", "starting_structure": "a calculated one from the Alexandria database"}, "values": {"electron_mass_mₑ": 0.88, "electron_masses_by_direction_mₑ": {"in the ab plane": 0.78, "along c": 1.2}, "electron_density_of_states_mass_mₑ": 0.87, "effective_density_of_conduction_states_at_300_K_per_cm3": 2e+19, "conduction_bottom_at": "Γ", "distance_to_the_next_conduction_band_eV": 0.27, "hole_mass_mₑ": 23, "hole_masses_by_direction_mₑ": {"in the ab plane": 16, "along c": "over 50"}, "hole_density_of_states_mass_mₑ": 23, "effective_density_of_valence_states_at_300_K_per_cm3": 2.7e+21, "valence_top_at": "near k = (0.66, −0.33, 0.38)", "distance_to_the_next_valence_band_eV": 0.0}, "ground_state": {"method": "r²SCAN", "program": "dft", "energy_above_hull_meV_per_atom": 37, "magnetic_order": "none"}, "notes_on_the_results": {"notes": ["Holes, whose edge lies at a point near k = (0.66, −0.33, 0.38): 15.7 mₑ in the ab plane and 200 along c, with a harmonic mean of 22.7. Their density-of-states mass, with all bands and valleys, is 22.5 mₑ. At the edge's own wavevector, the next band lies 0.02 eV lower. Among the states within 0.1 eV of the edge, that vertical distance falls to zero."]}, "run_times": {"this_property": ["r²SCAN single point with band energies, 2 runs (18 atoms, 32 k-points): 12 s (bands at 1 k-point) and 33 s (bands at 35 k-points) on 4 vCPUs (Intel Xeon).", "r²SCAN single point with band energies, 4 runs (18 atoms, 32 k-points): from 6 s (bands at 55 k-points) to 15 s (bands at 320 k-points) on 16 vCPUs (AMD EPYC), summing to 46 s.", "BoltzTraP2, band interpolation and Boltzmann transport (18 atoms, 6 bands, 127 irreducible k-points): 4 s on 4 vCPUs (AMD EPYC).", "Together these used 16 vCPU-minutes."]}}